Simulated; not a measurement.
{"subject": "A step of wet etching: the Si–Cl bond of Si(OSiH₃)₂(OH)–Cl, attacked in water by HF₂⁻, with 3 further water molecules", "context": "The cluster is a free molecule that stands for one site of SiO₂ with leftover Cl, with no lattice to hold it. The etchant is met in buffered and dilute HF. Clusters and etchants are crossed systematically, so this needn't be a workable etch, and one step's rate isn't a film's etch rate.", "cluster_smiles": "O[Si:1](O[SiH3])(O[SiH3])[Cl:2]", "etchant_smiles": "[F-:3].F", "numbered_atoms": "1 is the centre, 2 leaves it, and 3 or an atom like it attacks. Protons on N, O, S and halogens are free to move, so the names are of the starting forms.", "total_charge": -1, "method": {"search": "A learned potential (OrbMol-v2), with a correction for the solvent that we fitted to DFT, searched at random for the complexes, intermediates and saddles, with protons passing directly or by way of the other molecules. It kept only paths on which the named etchant breaks the named bond, though a water may bind the centre too, and which leave the cluster's other bonds whole. So an attack by another of the molecules, on another bond or on a capping group may be faster. Most of that search ran on a quicker network that we taught to copy the potential, which then refined the lowest. All structures are closed shells, so no path by way of radicals, or of the solid's own electrons and holes, was searched.", "structures_and_vibrations": "B3LYP-D4 in PySCF, in a C-PCM continuum of water with SMD's radii (but at least 2 Å for metals), then converged the lowest candidates, followed each saddle downhill to both its ends by relaxations in short steps, and gave the vibrations, by differences of its forces. Its basis is def2-SVP on H to F, and def2-TZVP on heavier atoms without the main groups' f functions, with diffuse functions on N, chalcogens and halogens. Every structure, vibration and energy here is from DFT or beyond. ", "energies": "Final energies are single points by PySCF, in the def2-TZVPD basis with density fitting, in SMD's continuum of water at 25 °C, with SMD18's radii for Br and I and at least 2 Å for each metal. Elements past Kr have def2's scalar-relativistic core potentials, and there is no other relativity, no spin–orbit coupling and no counterpoise correction. The second continuum is C-PCM, with 1.2 times the van der Waals radii (1.32 Å for H, and at least 2.4 Å for metals) and no surface tensions. The values in a vacuum are on the same structures. There most ions with two or more negative charges don't bind their last electrons, which only the basis holds in. CCSD(T) is a composite estimate of its basis limit in a vacuum, with ωB97M-V's solvation energy added: Hartree–Fock in quadruple zeta, MP2's correlation extrapolated from triple and quadruple zeta (both by PySCF), and Psi4's DLPNO-CCSD(T) less its local MP2 in triple zeta, with its normal cut-offs, but for a tight one on pairs and looser ones on triples. The bases are jun-cc-pV(n+d)Z for H, B to F and Al to Cl, cc-pwCVnZ for the d block, and aug-cc-pwCVnZ less its highest diffuse shell for the heavier p block, with core potentials from Cu on. The d block's outer cores and the heavier p block's d shells are correlated, and other cores are frozen. On 14 small reactions of ours, the local approximation was 0.014 eV (0.6% of their mean size) from canonical CCSD(T) on average, and at most 0.04 eV (3%), and bound every complex a little too weakly.", "charges_and_bond_orders": "Charges, Wiberg's bond orders (both in intrinsic atomic orbitals) and frontier levels are ωB97M-V's in SMD. Atoms are numbered by their lines in that point's own structure, and angles are in degrees.", "free_energies": "A free energy adds to each method's energy the zero-point and thermal terms of a rigid rotor and harmonic oscillator, with Grimme's free-rotor entropy for soft modes, at 1 mol/L. Each state is the lowest arrangement that was found for it, with no symmetry number or entropy of conformers, so values are for one bond. Changes of conformer and of hydrogen bonds, the moves of protons away from an intermediate's centre or within the reactants' and products' complexes, and a metal's uptake of water are all taken to be fast.", "barriers_and_rates": "The barrier is the largest rise in free energy along the path, from the separate reactants, their complex, or any intermediate that is reached before that rise's top. B3LYP-D4, with estimated thermal terms, judges which minima off the path are so reached. But where such a minimum seemed deep enough to raise the barrier, and its way in lay within about 30 kJ/mol of that top, ωB97M-V at 25 °C settles it for all methods. Every method's barrier is along the path that is lowest by ωB97M-V, which needn't be its own lowest. Rates are Eyring's, with no tunnelling or recrossing. The continuum is that of pure water at 25 °C at every temperature, which is a rough stand-in for a hot or concentrated bath, and its own entropy is counted in the energy. Bringing molecules together costs a gas's entropy here, so a barrier from the separate reactants probably grows too fast with temperature, by roughly 15 kJ/mol in 100 K, and these rates give no reliable activation energy."}, "known_errors": "These calculations missed their check against measurements, in every method. On 31 measured rates of molecules in water, ωB97M-V's barriers are 13 kJ/mol (17%) off on average, which is over a hundredfold in rate. It orders 49 of 53 clearly different pairs of molecules' rates rightly, but its differences are about as far off as the measured ones are large. Against 19 etch rates of Si, Ge and their compounds, each taken as one site's barrier, it's 27 kJ/mol (30%) off, and orders only 16 of 21 clear pairs rightly, so it doesn't predict selectivities. Its 22 activation energies are 30 kJ/mol (51%) too low on average. No molecule tested an oxidation, fluoride's attack on Si, or any bond of Si or Ge but Si–O, and nothing tested HfO₂, ZrO₂, a low-k film or any III–V compound but AlN. In our own tests, three new searches in place of the one, with an earlier and less thorough way of following them up, moved 102 barriers by 4 kJ/mol (6%) on average, 13 of them by over 10, and by at most 26. Converging and vibrating the structures again in a triple-zeta basis on every atom moved 21 smaller cases' barriers by 1.2 kJ/mol (1.4%) on average, and by at most 4. The forces leave out the grid's response. Adding it, on a finer grid, moved 34 structures' free energies by 0.3 kJ/mol on average (0.4% of a typical barrier), and by at most 3.", "separate_reactants": {"about": "The zero of every level is the cluster alone at 1 mol/L, and the etchant together with its waters at 1 mol/L, each in the continuum. The etchant's waters are arranged as in a further search, for forms with fewer hydrogen bonds, whose softer vibrations lower the free energy. ", "cluster": {"centre": "Si2", "centre's_charge": 1.8, "centre's_neighbours": [{"atoms": "Si2–Cl3", "group": "Cl, which leaves", "length_ang": 2.073, "bond_order": 0.83, "charge": -0.38, "hydrogen_bonds_accepted": 0}, {"atoms": "Si2–O1", "group": "OH", "length_ang": 1.623, "bond_order": 0.77, "charge": -0.9, "hydrogen_bonds_accepted": 0, "angle_from_the_leaving_atom": 110}, {"atoms": "Si2–O4", "group": "O(Si)", "length_ang": 1.608, "bond_order": 0.74, "charge": -1.02, "hydrogen_bonds_accepted": 0, "angle_from_the_leaving_atom": 108}, {"atoms": "Si2–O6", "group": "O(Si)", "length_ang": 1.605, "bond_order": 0.75, "charge": -1.01, "hydrogen_bonds_accepted": 0, "angle_from_the_leaving_atom": 109}], "highest_filled_eV": -11.177, "lowest_empty_eV": 0.608}, "etchant_with_its_waters": {"molecules": "HF₂⁻ + 3 H₂O", "highest_filled_eV": -11.33, "imaginary_modes_counted_as_real_per_cm": ["52i"]}}, "mechanism": "direct: no adduct of the new group was found to lie on the path", "lowest_path_found": [{"point": "the reactants' complex", "molecules": "Si₃H₇O₃Cl + HF₂⁻ + 3 H₂O", "free_energy_at_25_C_kJ_per_mol": {"ωB97M-V": 30.1, "PBE0-D3(BJ)": 24.6, "r²SCAN-D4": 18.6, "LC-ωPBE-D3(BJ)": 32.8, "ωB97M-V in C-PCM": 23.9}, "energy_without_thermal_terms_by_ωB97M-V_kJ_per_mol": -47.8, "centre": "Si2", "centre's_charge": 1.77, "centre's_neighbours": [{"atoms": "Si2–Cl7", "group": "Cl, which leaves", "length_ang": 2.072, "bond_order": 0.84, "charge": -0.37, "hydrogen_bonds_accepted": 0}, {"atoms": "Si2–O1", "group": "OH", "length_ang": 1.608, "bond_order": 0.82, "charge": -0.94, "hydrogen_bonds_accepted": 0, "angle_from_the_leaving_atom": 107}, {"atoms": "Si2–O3", "group": "O(Si)", "length_ang": 1.61, "bond_order": 0.74, "charge": -1.01, "hydrogen_bonds_accepted": 0, "angle_from_the_leaving_atom": 109}, {"atoms": "Si2–O5", "group": "O(Si)", "length_ang": 1.629, "bond_order": 0.71, "charge": -1.01, "hydrogen_bonds_accepted": 1, "angle_from_the_leaving_atom": 108}]}, {"point": "saddle 1", "what": "Between the two ends of its descents, Si2–F9 forms and Si2–Cl7 breaks.", "unstable_mode_per_cm": "163i", "that_mode_mostly_changes": ["Si2–F9"], "free_energy_at_25_C_kJ_per_mol": {"ωB97M-V": 45.7, "PBE0-D3(BJ)": 52.1, "r²SCAN-D4": 41.8, "LC-ωPBE-D3(BJ)": 56.1, "ωB97M-V in C-PCM": 40.3}, "energy_without_thermal_terms_by_ωB97M-V_kJ_per_mol": -32.8, "centre": "Si2", "centre's_charge": 1.77, "centre's_neighbours": [{"atoms": "Si2–Cl7", "group": "Cl, which leaves", "length_ang": 2.182, "bond_order": 0.68, "charge": -0.47, "hydrogen_bonds_accepted": 0}, {"atoms": "Si2–O1", "group": "OH", "length_ang": 1.621, "bond_order": 0.79, "charge": -0.92, "hydrogen_bonds_accepted": 0, "angle_from_the_leaving_atom": 100}, {"atoms": "Si2–O3", "group": "O(Si)", "length_ang": 1.625, "bond_order": 0.73, "charge": -1.01, "hydrogen_bonds_accepted": 0, "angle_from_the_leaving_atom": 97}, {"atoms": "Si2–O5", "group": "O(Si)", "length_ang": 1.622, "bond_order": 0.73, "charge": -1.01, "hydrogen_bonds_accepted": 0, "angle_from_the_leaving_atom": 99}, {"atoms": "Si2–F9", "group": "F", "length_ang": 2.239, "bond_order": 0.18, "charge": -0.59, "hydrogen_bonds_accepted": 2, "angle_from_the_leaving_atom": 177}]}, {"point": "the products' complex", "molecules": "Si₃H₇O₃F + Cl⁻ + HF + 3 H₂O", "free_energy_at_25_C_kJ_per_mol": {"ωB97M-V": -39.4, "PBE0-D3(BJ)": -39.1, "r²SCAN-D4": -49.8, "LC-ωPBE-D3(BJ)": -27.4, "ωB97M-V in C-PCM": -52.8}, "energy_without_thermal_terms_by_ωB97M-V_kJ_per_mol": -126.4, "centre": "Si2", "centre's_charge": 2.0, "centre's_neighbours": [{"atoms": "Si2–Cl7", "group": "Cl, which leaves", "length_ang": 3.723, "bond_order": 0, "charge": -0.75, "hydrogen_bonds_accepted": 2}, {"atoms": "Si2–O1", "group": "OH", "length_ang": 1.619, "bond_order": 0.77, "charge": -0.91, "hydrogen_bonds_accepted": 1}, {"atoms": "Si2–O3", "group": "O(Si)", "length_ang": 1.605, "bond_order": 0.75, "charge": -1.01, "hydrogen_bonds_accepted": 0}, {"atoms": "Si2–O5", "group": "O(Si)", "length_ang": 1.607, "bond_order": 0.75, "charge": -1.02, "hydrogen_bonds_accepted": 0}, {"atoms": "Si2–F9", "group": "F", "length_ang": 1.612, "bond_order": 0.62, "charge": -0.59, "hydrogen_bonds_accepted": 0}]}], "barrier": {"at_25_C_kJ_per_mol": {"ωB97M-V": 45.7, "PBE0-D3(BJ)": 52.1, "r²SCAN-D4": 41.8, "LC-ωPBE-D3(BJ)": 56.1, "ωB97M-V in C-PCM": 40.3}, "range_over_the_methods_kJ_per_mol": 15.8, "that_range_as_percent_of_ωB97M-V's_barrier": 35, "by_ωB97M-V_it_runs": "from the separate reactants to saddle 1", "its_parts_by_ωB97M-V_kJ_per_mol": {"energy_in_a_vacuum": -75.9, "the_continuum": 43.0, "zero_point_energy": 12.9, "thermal_enthalpy": -6.0, "minus_T_times_entropy": 71.7}, "the_same_rise_by_the_structures'_B3LYP-D4_kJ_per_mol": 55.7}, "rates": [{"celsius": 25, "barrier_by_ωB97M-V_kJ_per_mol": 45.7, "log10_of_the_rate_per_second_with_1_mol_per_L_of_etchant": {"ωB97M-V": 4.8, "PBE0-D3(BJ)": 3.7, "r²SCAN-D4": 5.5, "LC-ωPBE-D3(BJ)": 3.0, "ωB97M-V in C-PCM": 5.7}, "log10_of_the_dilute_rate_constant_from_the_separate_reactants_by_ωB97M-V_L_per_mol_s": 4.8}, {"celsius": 80, "barrier_by_ωB97M-V_kJ_per_mol": 58.1, "log10_of_the_rate_per_second_with_1_mol_per_L_of_etchant": {"ωB97M-V": 4.3, "PBE0-D3(BJ)": 3.3, "r²SCAN-D4": 4.9, "LC-ωPBE-D3(BJ)": 2.7, "ωB97M-V in C-PCM": 5.1}}], "another_path": {"mechanism": "associative: the centre takes a new group, and the bond breaks afterwards", "points": ["the reactants' complex", {"point": "saddle 2", "what": "Between the two ends of its descents, Si2–F9 forms, H20 moves from F9 to O12 and H25 moves from O12 to F8.", "unstable_mode_per_cm": "164i", "that_mode_mostly_changes": ["Si2–F9"], "free_energy_at_25_C_kJ_per_mol": {"ωB97M-V": 48.2, "PBE0-D3(BJ)": 50.1, "r²SCAN-D4": 36.3, "LC-ωPBE-D3(BJ)": 55.9, "ωB97M-V in C-PCM": 45.4}, "energy_without_thermal_terms_by_ωB97M-V_kJ_per_mol": -38.4, "centre": "Si2", "centre's_charge": 1.77, "centre's_neighbours": [{"atoms": "Si2–Cl7", "group": "Cl, which leaves", "length_ang": 2.146, "bond_order": 0.73, "charge": -0.46, "hydrogen_bonds_accepted": 0}, {"atoms": "Si2–O1", "group": "OH", "length_ang": 1.63, "bond_order": 0.75, "charge": -0.9, "hydrogen_bonds_accepted": 1, "angle_from_the_leaving_atom": 100}, {"atoms": "Si2–O3", "group": "O(Si)", "length_ang": 1.625, "bond_order": 0.73, "charge": -1.01, "hydrogen_bonds_accepted": 0, "angle_from_the_leaving_atom": 98}, {"atoms": "Si2–O5", "group": "O(Si)", "length_ang": 1.626, "bond_order": 0.73, "charge": -1.01, "hydrogen_bonds_accepted": 0, "angle_from_the_leaving_atom": 99}, {"atoms": "Si2–F9", "group": "F", "length_ang": 2.298, "bond_order": 0.16, "charge": -0.65, "hydrogen_bonds_accepted": 1, "angle_from_the_leaving_atom": 176}], "other_changing_bonds": [{"atoms": "F8–H25", "length_ang": 1.223, "bond_order": 0.34}, {"atoms": "F9–H20", "length_ang": 1.424, "bond_order": 0.2}, {"atoms": "O12–H20", "length_ang": 1.036, "bond_order": 0.64}, {"atoms": "O12–H25", "length_ang": 1.135, "bond_order": 0.5}]}, {"point": "intermediate 1", "what": "an adduct", "molecules": "Si₃H₇O₃ClF⁻ + HF + 3 H₂O", "free_energy_at_25_C_kJ_per_mol": {"ωB97M-V": 10.0, "PBE0-D3(BJ)": 16.5, "r²SCAN-D4": 3.2, "LC-ωPBE-D3(BJ)": 24.7, "ωB97M-V in C-PCM": -0.7}, "energy_without_thermal_terms_by_ωB97M-V_kJ_per_mol": -75.5, "centre": "Si2", "centre's_charge": 1.84, "centre's_neighbours": [{"atoms": "Si2–Cl7", "group": "Cl, which leaves", "length_ang": 2.463, "bond_order": 0.43, "charge": -0.63, "hydrogen_bonds_accepted": 0}, {"atoms": "Si2–O1", "group": "OH", "length_ang": 1.655, "bond_order": 0.73, "charge": -0.89, "hydrogen_bonds_accepted": 1, "angle_from_the_leaving_atom": 84}, {"atoms": "Si2–O3", "group": "O(Si)", "length_ang": 1.652, "bond_order": 0.68, "charge": -1.0, "hydrogen_bonds_accepted": 1, "angle_from_the_leaving_atom": 88}, {"atoms": "Si2–O5", "group": "O(Si)", "length_ang": 1.641, "bond_order": 0.71, "charge": -1.01, "hydrogen_bonds_accepted": 0, "angle_from_the_leaving_atom": 86}, {"atoms": "Si2–F8", "group": "F", "length_ang": 1.69, "bond_order": 0.51, "charge": -0.63, "hydrogen_bonds_accepted": 0, "angle_from_the_leaving_atom": 179}]}, {"point": "saddle 3", "what": "Between the two ends of its descents, Si2–Cl7 breaks and H20 moves from F9 to O11.", "unstable_mode_per_cm": "91i", "that_mode_mostly_changes": ["Si2–Cl7"], "free_energy_at_25_C_kJ_per_mol": {"ωB97M-V": 9.7, "PBE0-D3(BJ)": 17.1, "r²SCAN-D4": 3.8, "LC-ωPBE-D3(BJ)": 26.4, "ωB97M-V in C-PCM": -1.8}, "energy_without_thermal_terms_by_ωB97M-V_kJ_per_mol": -74.6, "note": "By ωB97M-V, with the thermal terms, it lies under a neighbouring minimum, and so is no barrier from that side.", "centre": "Si2", "centre's_charge": 1.88, "centre's_neighbours": [{"atoms": "Si2–Cl7", "group": "Cl, which leaves", "length_ang": 2.669, "bond_order": 0.3, "charge": -0.72, "hydrogen_bonds_accepted": 0}, {"atoms": "Si2–O1", "group": "OH", "length_ang": 1.641, "bond_order": 0.74, "charge": -0.89, "hydrogen_bonds_accepted": 1, "angle_from_the_leaving_atom": 82}, {"atoms": "Si2–O3", "group": "O(Si)", "length_ang": 1.622, "bond_order": 0.73, "charge": -1.01, "hydrogen_bonds_accepted": 0, "angle_from_the_leaving_atom": 84}, {"atoms": "Si2–O5", "group": "O(Si)", "length_ang": 1.626, "bond_order": 0.72, "charge": -1.01, "hydrogen_bonds_accepted": 0, "angle_from_the_leaving_atom": 85}, {"atoms": "Si2–F8", "group": "F", "length_ang": 1.683, "bond_order": 0.52, "charge": -0.6, "hydrogen_bonds_accepted": 1, "angle_from_the_leaving_atom": 178}], "other_changing_bonds": [{"atoms": "F9–H20", "length_ang": 1.06, "bond_order": 0.49}, {"atoms": "O11–H20", "length_ang": 1.324, "bond_order": 0.33}]}, "the products' complex"], "barrier_at_25_C_kJ_per_mol": {"ωB97M-V": 48.2, "PBE0-D3(BJ)": 50.1, "r²SCAN-D4": 36.3, "LC-ωPBE-D3(BJ)": 55.9, "ωB97M-V in C-PCM": 45.4}}, "net_reaction": {"about": "That bond's reaction with the neutral reagent, between separate molecules in the continuum with no explicit water, each at 1 mol/L but for water, which is pure. Against eight measured equilibria, ωB97M-V's net reactions are 28 kJ/mol (109%) too favourable for the four in which HF replaces a borate's OH, and 6 (47%) off on average for the rest. Against the NBS tables (Wagman et al., J. Phys. Chem. Ref. Data 11, Suppl. 2, 1982), ωB97M-V in SMD hydrates a lone HF 14 kJ/mol (43%) too weakly, and a water 4 kJ/mol (16%) too strongly, which by itself makes the side with HF too high.", "smiles": "F + O[Si](Cl)(O[SiH3])O[SiH3] >> Cl + O[Si](F)(O[SiH3])O[SiH3]", "free_energy_at_25_C_kJ_per_mol": {"ωB97M-V": -44.0, "PBE0-D3(BJ)": -37.7, "r²SCAN-D4": -46.3, "LC-ωPBE-D3(BJ)": -40.5, "CCSD(T)": -45.1, "ωB97M-V in C-PCM": -47.2}, "energy_without_thermal_terms_by_ωB97M-V_kJ_per_mol": -39.0}, "starts_in_the_search": 9103, "series": ["Si–Cl, with OH or OSiH₃ on the centre, in which what changes is the number of OSiH₃ groups on the centre", "Si(OSiH₃)₂(OH)–Cl with each etchant"], "structures_ang": {"the separate cluster": ["O 0.997 2.209 1.105", "Si 0.158 0.868 0.740", "Cl -1.193 0.438 2.253", "O 1.122 -0.408 0.574", "Si 1.432 -2.033 0.543", "O -0.663 1.200 -0.598", "Si -1.777 0.829 -1.763", "H 1.624 2.199 1.845", "H 2.869 -2.221 0.836", "H 1.109 -2.557 -0.803", "H 0.603 -2.710 1.566", "H -1.917 2.014 -2.637", "H -3.069 0.507 -1.117", "H -1.295 -0.334 -2.544"], "the reactants' complex": ["O -1.112 -1.480 -1.599", "Si -0.207 -1.819 -0.313", "O -0.883 -1.335 1.065", "Si -1.040 -1.371 2.710", "O 1.282 -1.165 -0.397", "Si 2.668 -1.128 -1.315", "Cl 0.010 -3.879 -0.273", "F -2.848 1.676 0.343", "F -1.232 1.900 1.940", "O 0.824 2.162 -1.735", "O -1.665 1.022 -1.954", "O 1.183 1.528 0.903", "H -1.346 -0.503 -1.769", "H -0.977 -2.783 3.159", "H 0.062 -0.606 3.335", "H -2.352 -0.792 3.064", "H 2.319 -0.901 -2.735", "H 3.499 -0.022 -0.798", "H 3.377 -2.420 -1.169", "H 1.264 0.572 0.749", "H 0.988 2.019 -0.768", "H 0.861 3.121 -1.862", "H -2.131 1.296 -1.126", "H -0.791 1.484 -1.919", "H -2.045 1.783 1.147", "H 0.292 1.644 1.317"], "saddle 1": ["O 1.283 0.175 -1.123", "Si -0.138 0.824 -0.691", "O -0.586 0.864 0.871", "Si -1.470 -0.037 1.938", "O -1.310 0.738 -1.809", "Si -2.251 1.654 -2.804", "Cl 0.349 2.944 -0.863", "F -2.517 -2.353 -1.518", "F -0.695 -1.328 -0.427", "O 2.659 -0.706 2.218", "O 3.435 0.979 0.230", "O 1.379 -2.557 0.671", "H 2.102 0.547 -0.691", "H -1.748 0.867 3.082", "H -2.760 -0.466 1.351", "H -0.709 -1.201 2.440", "H -3.215 0.734 -3.450", "H -2.986 2.678 -2.024", "H -1.423 2.315 -3.839", "H 0.593 -2.130 0.248", "H 2.158 -1.385 1.695", "H 2.003 -0.310 2.811", "H 3.370 1.902 0.519", "H 3.202 0.436 1.028", "H -1.743 -1.900 -1.062", "H 1.016 -3.283 1.199"], "the products' complex": ["O -1.327 0.372 -1.109", "Si -0.287 -0.689 -1.752", "O 1.242 -0.205 -1.676", "Si 2.676 0.202 -0.975", "O -0.512 -2.183 -1.206", "Si 0.010 -3.517 -0.384", "Cl 0.710 -0.774 1.834", "F -2.269 2.148 2.632", "F -0.630 -0.716 -3.326", "O -0.331 2.927 -0.629", "O -2.289 -0.282 1.240", "O 0.027 2.240 1.953", "H -1.402 -0.559 1.578", "H 3.571 0.628 -2.080", "H 3.272 -0.966 -0.295", "H 2.499 1.332 -0.039", "H -0.748 -3.655 0.877", "H -0.271 -4.689 -1.250", "H 1.464 -3.437 -0.128", "H 0.326 1.293 1.920", "H 0.473 3.038 -1.158", "H -0.700 2.056 -0.901", "H -2.480 0.540 1.736", "H -1.756 0.152 -0.221", "H -1.265 2.209 2.355", "H -0.004 2.536 1.002"], "saddle 2": ["O -0.650 -1.463 -0.710", "Si 0.607 -1.619 0.315", "O 0.299 -1.351 1.888", "Si 0.247 -0.066 2.931", "O 2.095 -1.302 -0.255", "Si 2.997 0.040 -0.624", "Cl 0.733 -3.760 0.404", "F -1.689 2.264 -2.339", "F 0.581 0.678 0.327", "O -3.013 -0.425 0.295", "O -0.440 0.024 -2.884", "O -1.575 1.805 -0.030", "H -0.554 -0.852 -1.503", "H -0.906 0.823 2.676", "H 0.057 -0.683 4.270", "H 1.518 0.690 2.954", "H 3.294 0.871 0.562", "H 4.283 -0.514 -1.122", "H 2.401 0.838 -1.718", "H -0.649 1.366 0.123", "H -3.130 -0.682 1.222", "H -2.231 -0.938 -0.017", "H -0.897 0.896 -2.743", "H 0.492 0.251 -3.031", "H -1.648 2.048 -1.136", "H -2.221 1.063 0.148"], "intermediate 1": ["O -0.355 -1.146 1.236", "Si -1.040 -0.329 -0.030", "O -0.403 1.130 -0.471", "Si -0.724 2.748 -0.303", "O -2.506 -0.754 -0.634", "Si -3.041 -1.609 -1.939", "Cl -2.290 0.863 1.727", "F -0.167 -1.164 -1.211", "F 1.945 -2.605 0.782", "O 1.307 0.517 2.744", "O 3.053 -0.499 0.931", "O 2.298 0.848 -1.289", "H 0.356 -1.771 0.973", "H -2.140 3.061 -0.592", "H 0.125 3.405 -1.328", "H -0.326 3.260 1.026", "H -4.522 -1.572 -1.900", "H -2.586 -3.019 -1.874", "H -2.569 -0.997 -3.204", "H 2.470 -1.691 0.830", "H 0.585 -0.039 2.373", "H 1.426 0.207 3.655", "H 2.526 -0.049 1.644", "H 2.835 0.000 0.097", "H 2.415 0.326 -2.098", "H 1.328 0.880 -1.144"], "saddle 3": ["O -0.387 -1.044 1.265", "Si -1.022 -0.361 -0.085", "O -0.546 1.126 -0.524", "Si -0.609 2.743 -0.221", "O -2.457 -0.896 -0.634", "Si -3.047 -1.824 -1.863", "Cl -2.488 0.939 1.726", "F -0.055 -1.168 -1.202", "F 1.863 -2.561 1.087", "O 1.276 0.702 2.701", "O 3.037 -0.490 1.011", "O 2.423 0.158 -1.544", "H 0.343 -1.688 1.112", "H -1.963 3.297 -0.441", "H 0.315 3.357 -1.209", "H -0.117 3.070 1.136", "H -4.523 -1.828 -1.739", "H -2.535 -3.211 -1.759", "H -2.660 -1.252 -3.176", "H 2.426 -1.663 1.053", "H 1.035 1.632 2.567", "H 0.534 0.187 2.312", "H 2.488 0.078 1.614", "H 2.868 -0.154 0.090", "H 1.537 -0.251 -1.572", "H 2.264 1.101 -1.705"]}, "run_times": ["search by a learned potential (OrbMol-v2) plus a model of solvation (26 atoms): 863 s on 32 vCPUs (AMD EPYC).", "convergence of saddles, with the descents to their ends, by B3LYP-D4 in C-PCM water, in PySCF, 3 runs (26 atoms): 600 to 985 s each on 8 vCPUs (Intel Xeon).", "relaxation of the lowest candidates by B3LYP-D4 in C-PCM water, in PySCF, 5 runs (14 to 26 atoms): 48 to 494 s each on 8 vCPUs (AMD EPYC, Intel Xeon).", "vibrations by B3LYP-D4 in C-PCM water, in PySCF, 6 runs (26 atoms): 289 to 777 s each on 32 vCPUs (AMD EPYC, Intel Xeon).", "search by a learned potential (OrbMol-v2) plus a model of solvation, 3 runs (12 to 14 atoms): 109 to 333 s each on 16 vCPUs (AMD EPYC).", "vibrations by B3LYP-D4 in C-PCM water, in PySCF, 2 runs (14 atoms): 130 to 212 s each on 16 vCPUs (AMD EPYC).", "relaxation of the lowest candidates by B3LYP-D4 in C-PCM water, in PySCF, 4 runs (2 to 14 atoms): 12 to 327 s each on 4 vCPUs (AMD EPYC).", "vibrations by B3LYP-D4 in C-PCM water, in PySCF, 3 runs (2 to 12 atoms): 7 to 189 s each on 4 vCPUs (AMD EPYC).", "search by a learned potential (OrbMol-v2) plus a model of solvation, 2 runs (2 atoms): 9 to 11 s each on 4 vCPUs (AMD EPYC).", "def2-TZVPD single points in PySCF, in four functionals in SMD water, and in ωB97M-V also in C-PCM and a vacuum, 11 runs (2 to 26 atoms): 9 to 1,499 s each on 4 vCPUs (AMD EPYC, Intel Xeon)."]}